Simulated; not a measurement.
{"formula": "K2VI4Br2", "space_group": "C2/m", "property": "refractive index and optical absorption", "method": {"name": "r²SCAN+U+rVV10 by independent particles, moved to HSE06's gap, without excitons, local fields, phonons or spin–orbit coupling", "program": "dft", "known_error": "We have no test on magnets, and in our tests on 54 other crystals with direct gaps over 1.2 eV, it missed the refractive index measured below the gap by 3% on average."}, "notes": ["Spin–orbit coupling, which is left out, may change the gap and this spectrum.", "HSE06 can hold up moments and open a false gap in a compound that is really a metal, as many with one d electron or a mixed valence are.", "The onsets share the error of HSE06's gap. In our tests on 44 magnetic insulators of 3d metals, HSE06 missed the measured gap, mostly an edge of absorption, by 0.7 eV on average, and was usually too wide.", "The remaining notes are on the crystal's structure and ground state.", "The ground state's two gaps alone don't show whether spin–orbit coupling has inverted the bands.", "In our tests on five chlorides and bromides, the gap in r²SCAN with a U was up to 1.5 eV too narrow.", "r²SCAN+U+rVV10 can choose the wrong magnetic order, or give one to a crystal that really has none.", "A U can give moments to a compound with one d electron that really has none, as it does the metal SrVO₃, and VO₂, whose ions really pair."], "caution": "Some of these results are doubtful; see the notes after them.", "values": {"refractive_index_at_long_wavelengths": 2.48, "electronic_permittivity": 6.15, "refractive_index_at_589_nm": 1.71, "refractive_index_at_589_nm_by_polarisation": {"nearly perpendicular to the bc plane": 1.52, "at 6° from c": 1.85, "along b": 1.91}, "birefringence_at_long_wavelengths": 0.328, "birefringence_at_589_nm": 0.389, "abbe_number": null, "onset_of_direct_absorption_at_1_per_μm_eV": 1.33, "onset_above_band_gap_eV": 0.25, "onset_of_direct_absorption_at_10_per_μm_eV": 1.45, "direct_absorption_at_589_nm_per_μm": 9.5, "efficiency_of_an_ideal_solar_cell_0.5_μm_thick_by_direct_absorption_percent": 26.6}, "structure": {"cell": {"a": 12.575, "b": 8.106, "c": 8.118, "beta": 130.73}, "sites": [["K", "4i", 0.2494, 0, 0.782], ["V", "2a", 0, 0, 0], ["I", "8j", 0.0266, 0.241, 0.2662], ["Br", "4i", 0.2502, 0, 0.215]], "relaxed_in": "r²SCAN+U+rVV10 (U = 1 eV on V)", "starting_structure": "a calculated one, made by putting other elements into a structure from the Materials Project or the Crystallography Open Database and relaxing it with the learned potential PET-OMat"}, "ground_state": {"method": "r²SCAN+U+rVV10", "program": "dft", "energy_above_hull_meV_per_atom": 84, "magnetic_order": "ferromagnetic", "kind_of_order_is_decided_in_this_method": false}, "notes_on_the_results": {"notes": ["Every transition is moved up by 0.78 eV, which makes the least direct gap 1.12 eV, as in HSE06. The band gap in HSE06 is 1.08 eV, and without a phonon or the flip of a spin nothing is absorbed between the two.", "The transition across r²SCAN+U+rVV10's least direct gap, at Γ, is forbidden or nearly so: its Kane energy 2|p|²/m is under 0.01 eV. The first transition at that point whose mean Kane energy is 1 eV or more lies 2.34 eV higher.", "The polarisations' onsets lie close together: their spread, from where one reaches 1 per μm to where all do, is 0.07 eV.", "Up to 8 eV, the mean ε₂, smoothed by 0.1 eV, has peaks of 8.7 at 1.6 eV, 3.3 at 2.7 eV and 4.3 at 3.8 eV.", "Light of 589 nm lies above the direct gap, so the index there is the real part of a complex one, which we haven't tested and which can change fast with the wavelength. The mean index rises by 0.7689 from 656 to 486 nm, for an Abbe number of 0.9, which doesn't count, since the crystal absorbs at or near those wavelengths.", "Sunlight (AM1.5G) offers 44.6 mA/cm² above the band gap of 1.08 eV, of which a film 500 nm thick on a mirror, with no reflection at its front, absorbs 36.9. With only the radiative loss of a perfect absorber with that gap, a film's efficiency would be 26.6%. That is as uncertain as the absorption near the edge.", "The shift exceeds the gap that it corrects, so the strength of the absorption near the edge is uncertain. Where that absorption is strong, the index is uncertain too, even at long wavelengths. In a magnet one shift for all transitions is crude, and those within an ion's own shell, which colour many such crystals, are missing. If p, d or f levels of I form a band edge, spin–orbit coupling mixes them, which can brighten a weak or forbidden transition, though not one that parity forbids.", "The remaining notes are on the crystal's structure and ground state.", "The magnetic order is undecided, since the lowest states are too close to rank with confidence. The spins lie 7.4 Å or more apart and hardly couple, so they would be paramagnetic at all but the lowest temperatures."]}, "run_times": {"this_property": ["HSE06 single point with band energies (9 atoms, 3×3×3 k-mesh, bands at 6 k-points, spin-polarised): 85 s on 16 vCPUs (Intel Xeon).", "r²SCAN+U+rVV10 single point with independent-particle optics (9 atoms, 128 k-points, 116 bands, k·p interpolation between the k-points, spin-polarised): 77 s on 16 vCPUs (Intel Xeon).", "r²SCAN+U+rVV10 single point with independent-particle optics (9 atoms, 128 k-points, 1 k-point for the optics, 18 empty bands, spin-polarised): 2.1 min on 16 vCPUs (Intel Xeon).", "Together these used 77 vCPU-minutes."]}}